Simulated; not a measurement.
{"formula": "Y3Ir2", "space_group": "I4/mcm", "property": "surface energy and work function", "of": {"face": "(1 0 1)", "terminations": ["Ir, with Y at 0.18 Å beneath it as cut", "Ir, with YIr at 0.23 Å beneath it as cut"]}, "method": {"name": "r²SCAN on a slab", "program": "dft", "known_error": "In our r²SCAN tests, work functions were 0.2 eV too low on average and up to 0.7 (37 faces of 16 crystals), and five elements' mean surface energies within 21% of measurement; compounds' are untested."}, "notes": ["The surface stress is rough: in our test on one face of a metal, it went from 0.8 to 1.9 N/m with the mesh and the thickness.", "The slab's two sides differ, so its energy and stress are their means, and any pair of numbers is in the order of the terminations.", "The slab is bare and stoichiometric. A learned potential (PET-OMat) chose its cut and starting positions, from which r²SCAN relaxed it, with its middle held. A reconstruction may have been missed, and no other thickness was tried.", "The values leave out spin–orbit coupling."], "caution": "Some of these results are doubtful; see the notes after them.", "structure": {"cell": {"a": 11.236, "c": 25.142}, "sites": [["Y", "4b", 0, 0.5, 0.25], ["Y", "8g", 0, 0.5, 0.1129], ["Y", "8h", 0.15, 0.65, 0], ["Y", "32m", 0.075, 0.2041, 0.0716], ["Y", "32m", 0.0798, 0.2107, 0.3061], ["Ir", "4a", 0, 0, 0.25], ["Ir", "4c", 0, 0, 0], ["Ir", "8f", 0, 0, 0.1336], ["Ir", "8h", 0.4039, 0.9039, 0], ["Ir", "16l", 0.1544, 0.6544, 0.311], ["Ir", "16l", 0.1793, 0.6793, 0.1062]], "relaxed_in": "r²SCAN", "starting_structure": "a calculated one from the Materials Project", "slab": {"atoms": 140, "thickness_A": 20.5, "surface_cell": {"a": 11.24, "b": 14.87, "gamma": 112.2}}}, "values": {"mean_surface_energy_J_per_m2": 1.29, "work_function_eV": [3.0, 3.28], "mean_tensile_surface_stress_averaged_over_directions_N_per_m": 0.8, "outer_atoms_move_out_from_slab_middle_A": [{"Ir": -0.52}, {"Ir": -0.17}]}, "ground_state": {"method": "r²SCAN", "program": "dft", "energy_above_hull_meV_per_atom": 22, "magnetic_order": "none"}, "notes_on_the_results": {"notes": ["Relaxing forms new Y–Ir bonds of 3.03 Å in place of severed ones.", "It moves Y atoms by up to 1.4 Å, so the values are of a face that has rearranged, and may no longer end as it was cut.", "The cut breaks 22.0 Y–Ir (2.76 to 3.47 Å), 16.2 Y–Y (3.33 to 3.66 Å) and 1.9 Ir–Ir (3.05 to 3.36 Å) bonds per nm², for the two new faces together.", "Another cut of this face gives 1.29 J/m², as the mean of its two sides."]}, "run_times": {"this_property": ["The learned potential PET-OMat, first guess at the structure, which DFT may not use (70 atoms): 12 s on 4 vCPUs (AMD EPYC).", "The learned potential PET-OMat, screening and relaxations of candidate slabs, 6 runs: from 9 s (at most 112 atoms) to 5.9 min (at most 149 atoms, 5 faces) on 16 vCPUs (AMD EPYC), summing to 13 min.", "r²SCAN relaxation in a fixed cell, 4 runs (cell with vacuum): from 2.9 min (70 atoms, 16 k-points, 6 steps) to 9.4 min (140 atoms, 9 k-points, 6 steps) on 16 vCPUs, summing to 23 min.", "r²SCAN relaxation in a fixed cell, 2 runs (140 atoms, 12 k-points, cell with vacuum): 13 min (6 steps) and 17 min (10 steps) on 32 vCPUs (Intel Xeon).", "r²SCAN single point, 9 runs: from 93 s (70 atoms, 25 k-points, cell with vacuum) to 22 min (140 atoms, 20 k-points, cell with vacuum) on 16 vCPUs (Intel Xeon), summing to 72 min.", "Together these used 44 vCPU-hours.", "These runs were for 6 cuts of its faces together."]}}